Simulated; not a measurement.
{"property": "capture of carriers at a defect's level", "host": "wurtzite GaN", "formula": "GaN", "space_group": "P6_3mc", "defect": "an interstitial Ti", "symbol": "Ti_i", "level": "(+3/+2)", "series": ["Capture at the levels of Ti_i in wurtzite GaN", "Capture at the (+3/+2) level of Ti_i in wurtzite GaN, alone and with a neighbouring defect", "Capture at the (+3/+2) level of interstitials in wurtzite GaN", "Capture at the (+3/+2) level of interstitial Ti, in several hosts"], "method": "Every value is calculated by DFT, and not measured, in our plane-wave PAW DFT code. Each is under its method's name: the screened hybrid HSE06; DD-r²SCAN, which is r²SCAN with a share of 1/ε∞ = 0.184 of unscreened exact exchange; the middle-range hybrid HISS; or plain r²SCAN, whose gap is too narrow. The cell has 156 sites, on r²SCAN's lattice, with one mean-value k-point and smooth cutoffs centred on 480 eV (HSE06 and HISS) and 510 eV (DD-r²SCAN and r²SCAN). Each charge's start came from a search of many sites, shapes and spins in r²SCAN and HSE06. HSE06 relaxed those starts. To find two states that a downhill path joins, one charge's structure is then given the other charge and relaxed. Each method relaxed both states at those spins, and followed each along the line through the minima, with closed shells kept unpolarised. Lower electronic states were searched for at both minima's structures, and not at the other points. The points take a looser SCF tolerance than the default, which moved a test's energy by under 0.2 meV. Where the carrier leaves its orbital on the defect, the difference of the two curves is extended as a straight line. Levels have Kumagai and Oba's correction (Phys. Rev. B 89, 195205), and count from that method's own band edges. The ions beyond the cell are added, as a second vibration that a point charge displaces, to the relaxation energies, Huang–Rhys factors, light, barriers and cross-sections. Cross-sections follow Alkauskas, Yan and Van de Walle (Phys. Rev. B 90, 075202), on each method's anharmonic curves. All take HSE06's electron–phonon coupling with the bands within 26 meV of the edge, uncorrected for the cell's charge, and a point charge's Sommerfeld factor at HSE06's harmonic mean mass. That analysis is by our own code. There is no spin–orbit coupling, dispersion term, vibrational entropy or narrowing of the gap by vibrations.", "lab_check": {"result": "This kind missed most of the marks that were set before it was compared with measurements. Only its levels passed. The figures are HSE06's, mostly for Si, Ge and GaN, and no gate oxide or silicon nitride was checked.", "levels": "Passed in HSE06 and DD-r²SCAN, and missed in the other two. 55 of 57 were found, and missed by 0.13 eV on average (10% of the gap), and by up to 0.67. DD-r²SCAN's missed by 0.13, HISS's by 0.18 and r²SCAN's by 0.28. Differences within a host missed by 0.14 eV, which is 90% of their mean size, though those over 0.2 eV had the right sign in 93% of pairs. The only three in oxides (Ga₂O₃ and ZnO) were all about 0.4 eV too shallow (34 to 71% of their depth). HSE06's gaps of GaN and AlN are 8% too narrow, and the other hybrids' 5 to 16% too wide. Oxides' gaps may be further off.", "relaxation_energies": "Missed. 20 were too large by 0.17 eV on average (53% of the measured mean), as an offset and not a factor, and the other hybrids' were larger still. In GaN about 0.07 eV of that comes from how the measured ones are defined. Changes within a host were good to 28%, and those over 0.1 eV had the right sign in 96% of pairs. Ten phonon energies were 37% too low, largely as they leave out the ions beyond the cell.", "light": "Missed. All 16 energies were too low, by 0.45 eV on average (17%; DD-r²SCAN's missed by 12% and HISS's by 11%) and by up to 1.3 in ZnO, though changes over 0.2 eV within a host all had the right sign. Ten widths in GaN were within 11% on average, but their order was unreliable.", "cross_sections": "Missed badly. 30 of 44 got a value. The 16 that release under three times their relaxation energy were off by a median factor of 10, and by up to 10⁵. The other 14 were off by a median factor of about 6,000, and by up to 10¹⁰ or more, nearly all too low, as were all 7 at attractive centres.", "barriers": "Missed. The cross-sections' own had a value for only 11, which missed by 0.02 eV on average, or as much as their size. Of the 16 classical barriers on the curves, 8 were under 0.1 eV, and the rest were 0.12 to 2.3 eV. So a high barrier or a small cross-section here doesn't show that the real capture is slow."}, "known_error": "A random sample, of 69 levels of 25 defects, was repeated in HSE06 in a cell about twice as large, at one k-point. In gaps over 2 eV the levels moved by 0.3% of the gap on average, the relaxation energies by 1.5% of their mean and the barriers by 5% of theirs. In narrower gaps those were 1.3%, 7% and 27%, the last mostly in a few cases. Cross-sections typically moved under twofold, but at worst by over 10⁵ (in Ge). By the later, fuller set of those repeats, about one in nine distances between the minima, and one in seven Huang–Rhys factors, moved by 10% or more. Searching 26 crossings in all coordinates changed their barriers by about 20% of their mean, and lowered 5 by over 0.1 eV. In a small cell, VASP's HSE06 repeated 172 sums of the two relaxation energies to 0.3% of their mean in the wider gaps, and to 0.5% in the narrower. In one more it ended in another electronic state, and was 55% higher. A barrier that rests on an extended curve is rough. Searching 47 defects again, with three times the random moves, found a state that was over 0.1 eV lower at 5 of their 154 stable charges (3%), all in oxides.", "definitions": "Q is the mass-weighted distance along the straight line from the higher charge's minimum (x = 0) to the lower's (x = 1). A charge's relaxation energy is its energy at the other's structure above its own minimum. Its phonon energy is from the cell's curvature along Q about that minimum, and its Huang–Rhys factor counts the phonons in its relaxation. A barrier on the curves is the least classical energy at which the two states meet, with the carrier at its band's edge. Tunnelling or a crossing off the line can make a real activation energy far lower, and a repulsive centre's field adds to it. Marcus's is (released − λ)²/4λ, for the mean relaxation energy λ, where the two are within twofold. A capture is inverted if it releases more than the final charge's relaxation energy. Light's energies are vertical ones, between the level and that band's edge. They're given where they lie in the gap and both charges keep the carrier on the defect, and don't show that it glows. A width is at half height, for a Gaussian. It takes one vibration along the line for all those in the cell, and so is narrower than they would give wherever soft and stiff ones both take part. A cross-section is for direct capture by many phonons alone, into one final structure, and is the coefficient over √(3kT/m), with the density-of-states mass. It leaves out capture through excited or hydrogen-like states, other vibrations, Auger capture and light, so a real one can be far larger. The carrier is taken to be in its band, though many oxides trap holes by themselves. A host's atom between the sites, with an empty site beside it, has sometimes just swung aside by about 1 Å, with its bonds whole. A small v is a vacancy.", "notes_with_values_in_HSE06_unless_they_name_another_method": ["Some of these results are doubtful; see the notes after them."], "band_gap_eV": {"HSE06": 3.21, "DD-r²SCAN": 3.69, "HISS": 4.06, "r²SCAN": 2.36}, "level_above_valence_band_eV": {"HSE06": 1.88, "DD-r²SCAN": 2.04, "HISS": 2.13, "r²SCAN": 1.38}, "distance_between_the_minima_u½Å": {"HSE06": 7.07, "DD-r²SCAN": 7.29, "HISS": 7.44, "r²SCAN": 6.91}, "longest_move_of_an_atom_Å": {"HSE06": 0.71, "DD-r²SCAN": 0.73, "HISS": 0.75, "r²SCAN": 0.68}, "part_of_each_relaxation_energy_from_ions_beyond_the_cell_eV": 0.14, "states": [{"charge": 3, "net_spin_μB": 1, "structure_in_HSE06": "One Ti lies between the sites, with 6 N at 1.83 to 2.68 Å and 5 Ga at 2.46 to 2.58 Å. Of the host's other atoms, these have drawn together: N–Ga from 3.23 to 2.21 Å and Ga–Ga from 3.18 to 2.63 Å. Of the host's other atoms, these have drawn apart: Ga–N from 1.95 to 2.96 Å.", "relaxation_energy_eV": {"HSE06": 0.79, "DD-r²SCAN": 0.83, "HISS": 0.89, "r²SCAN": 0.73}, "phonon_energy_meV": {"HSE06": 19, "DD-r²SCAN": 20, "HISS": 20, "r²SCAN": 18}, "Huang_Rhys_factor": {"HSE06": 36.0, "DD-r²SCAN": 37.0, "HISS": 38.0, "r²SCAN": 34.0}}, {"charge": 2, "net_spin_μB": 2, "structure_in_HSE06": "One Ti lies between the sites, with 6 N at 2.12 to 2.34 Å and 6 Ga at 2.34 to 2.65 Å. Only an atom's twelve nearest neighbours are counted, and others may be as near as the last.", "relaxation_is_a_rough_one_from_an_extended_curve_in": "r²SCAN", "relaxation_energy_eV": {"HSE06": 1.06, "DD-r²SCAN": 1.09, "HISS": 1.16, "r²SCAN": 0.89}, "phonon_energy_meV": {"HSE06": 20, "DD-r²SCAN": 20, "HISS": 21, "r²SCAN": 19}, "Huang_Rhys_factor": {"HSE06": 47.0, "DD-r²SCAN": 48.0, "HISS": 50.0, "r²SCAN": 41.0}}], "electron_capture": {"reaction": "Ti_i(+3) + e⁻ → Ti_i(+2)", "centre": "attractive", "energy_released_eV": {"HSE06": 1.33, "DD-r²SCAN": 1.65, "HISS": 1.93, "r²SCAN": 0.98}, "barrier_rests_on_an_extended_curve_in": "HSE06, DD-r²SCAN and r²SCAN", "barrier_on_the_curves_eV": {"HSE06": 0.04, "r²SCAN": 0.0}, "Marcus's_barrier_eV": {"HSE06": 0.04, "DD-r²SCAN": 0.12, "HISS": 0.2, "r²SCAN": 0.01}, "emitted_light_eV": {"HSE06": 0.27, "DD-r²SCAN": 0.56, "HISS": 0.77}, "its_width_at_0_K_eV": {"DD-r²SCAN": 0.34, "HISS": 0.35}, "absorbed_light_that_frees_the_carrier_eV": {"HSE06": 2.12, "DD-r²SCAN": 2.49, "HISS": 2.81, "r²SCAN": 1.71}, "doubts_on_the_cross_section": "The coupling is that of one of several orbitals of nearly the same energy, so the carrier's own may differ. With the coupling at Ti_i(+3) instead, HSE06 gives 1.9e-18 cm².", "direct_multiphonon_cross_section_at_300_K_cm²": {"HSE06": 7.7e-14, "DD-r²SCAN": 4.1e-15, "HISS": 2.4e-16, "r²SCAN": 2e-13}, "its_range_among_the_hybrids_in_decades": 2.5, "in_HSE06": {"coupling_eV_per_u½Å": 0.012, "coupling_taken_at": "Ti_i(+2)", "Sommerfeld_factor_at_300_K": 22.0, "coefficient_at_300_K_cm³_per_s": 2e-06, "cross_section_cm²": {"150 K": 1.2e-13, "450 K": 5.9e-14}, "its_activation_energy_near_300_K_eV": -0.02}}, "hole_capture": {"reaction": "Ti_i(+2) + h⁺ → Ti_i(+3)", "centre": "repulsive", "energy_released_eV": {"HSE06": 1.88, "DD-r²SCAN": 2.04, "HISS": 2.13, "r²SCAN": 1.38}, "barrier_rests_on_an_extended_curve_in": "HSE06, DD-r²SCAN, HISS and r²SCAN", "Marcus's_barrier_eV": {"HSE06": 0.25, "DD-r²SCAN": 0.3, "HISS": 0.3, "r²SCAN": 0.1}, "emitted_light_eV": {"HSE06": 1.09, "DD-r²SCAN": 1.2, "HISS": 1.25, "r²SCAN": 0.65}, "its_width_at_0_K_eV": {"HSE06": 0.29, "DD-r²SCAN": 0.29, "HISS": 0.29, "r²SCAN": 0.28}, "absorbed_light_that_frees_the_carrier_eV": {"HSE06": 2.94, "DD-r²SCAN": 3.13, "HISS": 3.29}, "doubts_on_the_cross_section": "A point charge overstates the repulsion of so heavy or weakly screened a carrier.", "direct_multiphonon_cross_section_at_300_K_cm²": {"HSE06": "under 1e-24", "DD-r²SCAN": "under 1e-24", "HISS": "under 1e-24", "r²SCAN": 1.2e-22}, "in_HSE06": {"coupling_eV_per_u½Å": 0.0038, "coupling_taken_at": "Ti_i(+3)", "Sommerfeld_factor_at_300_K": 7.2e-05}}, "agreement_between_methods": {"the_level_lies": {"in the gap's upper half": "HSE06, DD-r²SCAN, HISS and r²SCAN"}, "the_lower_barrier_on_the_curves_is": {"the electron's": "HSE06, DD-r²SCAN, HISS and r²SCAN"}, "the_electron's_capture_is": {"inverted": "HSE06, DD-r²SCAN, HISS and r²SCAN"}, "the_hole's_capture_is": {"inverted": "HSE06, DD-r²SCAN, HISS and r²SCAN"}, "range_of_λ_among_the_hybrids_as_percent_of_its_mean": 10}, "atoms_in_HSE06": {"orbital_that_takes_the_carrier": "By Löwdin's projections at x = 0.5 and one k-point, which can make like atoms differ, it has 71% on Ti1 (mostly d) and 6% on N1 (mostly p), and 1% on the half of the atoms that is furthest from the defect.", "bonds_and_near_distances_that_change_most_Å_from_+3_to_+2": ["N7–Ga1 2.211 → 3.052", "Ga1–N1 2.958 → 2.120", "Ga5–Ga1 2.717 → 3.148", "Ga1–Ga4 2.715 → 3.146", "Ga6–Ga1 2.626 → 2.986", "N6–Ti1 2.677 → 2.339"], "columns": "atom | place at x = 0, in Å from the defect's middle | move to x = 1, in Å | moments at x = 0 and 1, in μB | Bader charges likewise", "nearest_atoms": ["Ti1 | 0.00 0.00 0.00 | 0.30 -0.18 -0.09 | 0.78 1.35 | 1.70 1.39", "N1 | -1.25 0.72 1.13 | -0.04 0.02 -0.15 | -0.02 0.07 | -1.60 -1.71", "N2 | 1.82 0.72 0.93 | 0.07 0.01 0.05 | 0.03 0.07 | -1.70 -1.71", "N3 | 0.28 -1.94 0.93 | 0.03 -0.07 0.05 | 0.03 0.07 | -1.70 -1.71", "N4 | 0.34 1.61 -1.57 | -0.03 0.03 0.00 | 0.02 0.04 | -1.70 -1.69", "N5 | -1.22 -1.09 -1.57 | -0.04 0.01 0.00 | 0.02 0.04 | -1.70 -1.69", "Ga1 | -1.44 0.83 -1.82 | -0.08 0.04 0.70 | 0.04 0.06 | 1.60 1.59", "Ga2 | 2.11 0.80 -1.09 | 0.01 0.07 -0.04 | 0.01 0.05 | 1.64 1.59", "Ga3 | 0.36 -2.23 -1.09 | -0.06 -0.04 -0.04 | 0.01 0.06 | 1.64 1.59", "N6 | 1.87 -1.08 -1.58 | 0.00 0.00 0.01 | 0.00 0.04 | -1.69 -1.69", "Ga4 | -1.27 -1.19 -3.63 | -0.02 0.10 0.06 | 0.00 0.00 | 1.68 1.69", "Ga5 | 0.40 1.70 -3.63 | -0.09 -0.04 0.06 | 0.00 0.00 | 1.68 1.69", "N7 | -1.30 0.76 -4.03 | 0.01 -0.01 -0.14 | 0.00 0.00 | -1.72 -1.69", "Ga6 | -3.04 1.75 -3.69 | 0.12 -0.06 0.06 | 0.00 0.00 | 1.68 1.70"]}, "curves_in_HSE06": {"columns": "x | Q in u½Å | the cell's energy in eV above its own minimum, of Ti_i(+3) | of Ti_i(+2). Brackets mark a point that the curve leaves out, as one charge's electrons are changing their state there or before it, and a dash one that wasn't obtained.", "points": ["-0.70 | -4.96 | 2.687 | –", "-0.57 | -4.05 | 1.469 | –", "-0.42 | -2.98 | 0.638 | –", "-0.31 | -2.20 | 0.297 | (1.408)", "0.00 | 0.00 | 0.000 | 0.913", "0.17 | 1.18 | 0.045 | 0.651", "0.33 | 2.36 | 0.145 | 0.452", "0.50 | 3.54 | 0.265 | 0.291", "0.67 | 4.71 | 0.386 | 0.155", "0.83 | 5.89 | 0.509 | 0.048", "1.00 | 7.07 | 0.648 | 0.000", "1.30 | 9.21 | (1.162) | 0.330", "1.39 | 9.83 | – | 0.630", "1.53 | 10.82 | – | 1.464", "1.65 | 11.67 | – | 2.683"]}, "host_crystal": {"primitive_cell_Å": ["3.1839 0.0000 0.0000", "-1.5920 2.7574 0.0000", "0.0000 0.0000 5.1846"], "supercell_matrix": [[3, -1, 1], [-2, -3, 2], [1, -2, -2]], "nearest_image_Å": 12.6, "means_over_directions_in_r²SCAN": {"optical_permittivity": 5.43, "static_permittivity": 9.95, "mean_longitudinal_optical_phonon_meV": 91}, "masses_of_one_band_and_valley_in_HSE06": {"electron": {"density_of_states": 0.2, "harmonic_mean": 0.2}, "hole": {"density_of_states": 1.4, "harmonic_mean": 0.51}}}, "notes_on_the_results": {"notes_with_values_in_HSE06_unless_they_name_another_method": ["In HSE06, DD-r²SCAN, HISS and r²SCAN an atom moves by over 0.6 Å, so one straight vibration describes the change only roughly."]}, "run_times": ["HSE06 relaxation and search for lower electronic states in our DFT code, 3 runs (157 atoms): 24 to 36 s each on one H100.", "HSE06 in our DFT code: both charges' relaxations, the points of both curves, and the searches for lower electronic states (157 atoms): 254 s on one H100.", "HSE06 relaxation of the perfect supercell, and band edges in the primitive cell, in our DFT code (156 atoms): 19 s on one H200.", "HSE06 electron–phonon couplings with the band edges in our DFT code (157 atoms): 175 s on one H100.", "DD-r²SCAN in our DFT code: both charges' relaxations, the points of both curves, and the searches for lower electronic states (157 atoms): 330 s on one H100.", "DD-r²SCAN relaxation of the perfect supercell, and band edges in the primitive cell, in our DFT code (156 atoms): 17 s on one H200.", "HISS in our DFT code: both charges' relaxations, the points of both curves, and the searches for lower electronic states (157 atoms): 346 s on one H100.", "HISS relaxation of the perfect supercell, and band edges in the primitive cell, in our DFT code (156 atoms): 28 s on one H200.", "r²SCAN in our DFT code: both charges' relaxations, the points of both curves, and the searches for lower electronic states (157 atoms): 795 s on 32 vCPUs (AMD EPYC).", "r²SCAN relaxation of the perfect supercell, and band edges in the primitive cell, in our DFT code (156 atoms): 12 s on one H200."]}